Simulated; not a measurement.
{"formula": "Li2(OH)I", "space_group": "Pnma", "property": "self-trapping of a carrier as a small polaron", "of": {"carrier": "electron"}, "method": {"name": "r²SCAN supercell at one k-point, searched from several distortions in PBEsol, with the carrier's self-interaction avoided by taking its energy from an orbital of the distorted, neutral cell and its forces from a run with a twentieth of it", "program": "VASP 6.6.1, with our DFT code for the permittivities", "known_error": "In 34 cases in oxides and halides, of which only three were free holes, it agreed with measurement on whether a carrier traps itself."}, "notes": ["A starting distortion around a single atom was calculated for Li, and for no other element.", "The values leave out spin–orbit coupling.", "The remaining notes are on the crystal's structure and ground state.", "The gap in r²SCAN is typically 20 to 30% too narrow, by our tests.", "With spin–orbit coupling a gap in r²SCAN is usually too narrow, so it needn't be nearer the real one than the gap without."], "caution": "The crystal's structure or ground state is in some doubt; see the notes after the results.", "structure": {"cell": {"a": 10.335, "b": 5.556, "c": 6.664}, "sites": [["Li", "8d", 0.1095, 0.0004, 0.061], ["O", "4c", 0.4804, 0.25, 0.4177], ["H", "4c", 0.4499, 0.25, 0.2804], ["I", "4c", 0.3258, 0.25, 0.9154]], "relaxed_in": "r²SCAN", "starting_structure": "a calculated one from the Materials Project"}, "values": {"trapping_energy_eV": 0.0}, "ground_state": {"method": "r²SCAN", "program": "our DFT code", "energy_above_hull_meV_per_atom": 0, "magnetic_order": "none"}, "notes_on_the_results": {"notes": ["The supercell has 80 atoms, and its images lie 12.3 Å apart. In that cell, at one mean-value k-point, away from Γ, VASP relaxed two starting distortions with PBEsol, in which none bound the electron, and then the likeliest of them with r²SCAN. In r²SCAN, at that k-point, the undistorted cell's lowest empty orbital is 48% on I, 28% on Li, 18% on O and 6% on H, counting only what lies within spheres about the atoms, which would miss much of it if it is s-like.", "No self-trapped electron was found. From the likeliest starting structure it spread too far to count as localised in both functionals, even when the forces that it exerts on the atoms were artificially increased. So the trapping energy is given as 0. A large polaron, wider than the cell, isn't ruled out.", "The remaining notes are on the crystal's structure and ground state.", "The competing phase LiI in space group P6_3mc has its ions in tetrahedra, and isn't the usual form, which is rock salt."]}, "run_times": {"this_property": ["Our DFT code, r²SCAN single point (20 atoms, 24 k-points): 11 s on 4 vCPUs (AMD EPYC).", "Our DFT code, r²SCAN DFPT Γ-point phonons, permittivity and Born charges with their ground state (20 atoms, 24 k-points, further k-points of its own for the field's response): 28 s on 16 vCPUs (AMD EPYC)."]}}